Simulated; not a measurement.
{"formula": "ZnBeSe2", "space_group": "Pmn2_1", "property": "piezoelectric response", "method": {"name": "r²SCAN, from the Berry phases and stresses of strained cells, the Born charges and the vibrations at Γ, at 0 K", "program": "dft", "known_error": "In our tests of r²SCAN on three crystals like wurtzite, d₃₃ was 2 to 20% from the measured one, and a soft crystal's coefficients, or those whose electrons' and atoms' parts largely cancel, can be much further off."}, "notes": ["The coefficients are the independent ones of one domain, in Voigt's notation, with x along a and y in the plane of a and b. e is for a held strain, and d for a free crystal. Both change sign in the inverted crystal.", "The remaining notes are on the crystal's structure and ground state.", "The gap in r²SCAN is typically 20 to 30% too narrow, by our tests."], "caution": "Some of these results are doubtful; see the notes after them.", "values": {"largest_longitudinal_e_C_per_m2": 0.14, "largest_longitudinal_d_pC_per_N": 1.4, "largest_shear_d_pC_per_N": 2.7, "size_of_hydrostatic_d_pC_per_N": 0.1, "largest_longitudinal_g_mV_m_per_N": 18.1, "largest_thickness_coupling_k2_percent": 0.2, "largest_shear_thickness_coupling_k2_percent": 0.5, "largest_clamped_film_e31f_C_per_m2": 0.13, "largest_harvesting_figure_GPa": 0.22, "e_C_per_m2": {"e15": 0.14, "e24": -0.06, "e31": 0.08, "e32": -0.12, "e33": -0.01}, "d_pC_per_N": {"d15": 2.7, "d24": -1.2, "d31": 0.9, "d32": -1.0, "d33": 0.0}, "elastic_constants_GPa": {"C11": 128, "C12": 27.3, "C13": 51.5, "C22": 140, "C23": 54.9, "C33": 109, "C44": 53.7, "C55": 52.0, "C66": 27.2}}, "structure": {"cell": {"a": 3.816, "b": 7.675, "c": 5.412}, "sites": [["Zn", "2a", 0, 0.1361, 0], ["Be", "2a", 0, 0.6157, 0.0029], ["Se", "2a", 0, 0.3917, 0.2704], ["Se", "2a", 0, 0.8602, 0.2243]], "relaxed_in": "r²SCAN", "starting_structure": "a calculated one from the Alexandria database"}, "ground_state": {"method": "r²SCAN", "program": "dft", "energy_above_hull_meV_per_atom": 20, "magnetic_order": "none"}, "notes_on_the_results": {"notes": ["The longitudinal e is largest in size along (x, y, z) = (0.82, 0.00, 0.57), at +0.14 C/m². Of that, +0.79 comes from the electrons with the atoms held, and −0.65 from the atoms' shifts.", "A plate's most nearly longitudinal thickness vibration has a coupling k² of up to 0.2%, with the plate's normal along (x, y, z) = (0.83, 0.00, 0.56). Along it, the static permittivity with the cell held is 8.6, and the stiffness against stretching is 138 GPa. A shear thickness vibration's k² is up to 0.5%, with the normal along a. Its motion is along (x, y, z) = (0.00, 0.00, 1.00), with an e of 0.14 C/m² in size and a stiffness at zero field of 52.0 GPa. The static permittivity along that normal is 8.6.", "In a film that its substrate holds in the plane, the transverse coefficient e₃₁,f, which is the charge on its faces for a stretch in the plane, is up to 0.13 C/m² in size, with the film's normal along (x, y, z) = (0.82, 0.00, 0.57). With that normal, e₃₁,f is −0.13 C/m² for a stretch along (x, y, z) = (−0.57, 0.00, 0.82), against −0.11 for one across that. Of the −0.13, −0.60 comes from the electrons with the atoms held, and +0.47 from the atoms' shifts, to which the vibration at 216 cm⁻¹ (51% Se and 49% Zn, by kinetic energy) gives +0.30. The harvesting figure e₃₁,f²/ε is up to 0.22 GPa, with the normal along (x, y, z) = (0.82, 0.00, 0.57), where the film's relative permittivity is 8.6.", "In size, the largest longitudinal d is 1.4 pC/N, along (x, y, z) = (0.82, 0.00, 0.58). The largest voltage coefficient g of a plate with electrodes on its faces, which is d over the free crystal's permittivity, both along its normal, is 18.1 mV m/N, along (x, y, z) = (0.81, 0.00, 0.58). The largest shear coefficient of any cut is 2.7 pC/N in size, with the field along a, and the shear in a plane that contains the field. The hydrostatic coefficient, which is the polarisation that an equal pressure on all sides gives, is 0.1 pC/N in size. For a field along the polar axis, in whichever sense gives the larger result, the least of the three principal strain coefficients is −0.9 pC/N.", "The electrons' and the atoms' parts largely cancel, so e and the figures that follow from it are rough."]}, "run_times": {"this_property": ["r²SCAN DFPT Γ-point phonons, permittivity and Born charges with their ground state (8 atoms, 96 k-points, further k-points of its own for the field's response): 28 s on 16 vCPUs (AMD EPYC).", "r²SCAN single point with Berry-phase polarisation, 7 runs (8 atoms, 140 k-points): 17 to 21 s each on 4 vCPUs (AMD EPYC), summing to 2.4 min.", "Together these used 17 vCPU-minutes."]}}